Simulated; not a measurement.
{"formula": "La6Sn2Te3Se", "space_group": "C2/m", "property": "electric field gradients and quadrupole couplings", "method": {"name": "r²SCAN+rVV10", "program": "dft", "known_error": "In our tests on 74 crystals, 83 quadrupole couplings of various elements lay typically 10% from the measured ones, and within 25% four times in five, though small ones can be far off."}, "notes": ["The gradients are for atoms at rest. Vzz is the tensor's principal value of largest size. A coupling is the size of eQVzz/h, for the isotope's tabulated quadrupole moment Q (Stone, IAEA, INDC(NDS)-0833, 2021). A site's number counts its element's sites in the structure's order.", "Spin–orbit coupling is left out, which can move the gradients at and beside Sn and Te. In our tests it moved some heavy elements' by next to nothing, and Bi's in Bi₂Se₃ by over half."], "caution": "Some of these results are doubtful; see the notes after them.", "values": {"sites": {"La1": {"Vzz_1e21_V_per_m2": 6.65, "asymmetry": 0.11, "Vzz_axis": "along its bonds to Se and Te", "isotope": "139La", "quadrupole_coupling_size_MHz": 33.1, "highest_NQR_line_MHz": 7.09}, "La2": {"Vzz_1e21_V_per_m2": 0.5, "asymmetry": 0.21, "Vzz_axis": "at 61° to its shortest bond (to Sn)", "isotope": "139La", "quadrupole_coupling_size_MHz": 2.48, "highest_NQR_line_MHz": 0.53}, "La3": {"Vzz_1e21_V_per_m2": -6.83, "asymmetry": 0.06, "Vzz_axis": "along its bonds to Sn and Te", "isotope": "139La", "quadrupole_coupling_size_MHz": 34.0, "highest_NQR_line_MHz": 7.29}, "Sn": {"Vzz_1e21_V_per_m2": 1.1, "asymmetry": 0.83}, "Te1": {"Vzz_1e21_V_per_m2": -3.66, "asymmetry": 0.66}, "Te2": {"Vzz_1e21_V_per_m2": -2.44, "asymmetry": 0.22}, "Se": {"Vzz_1e21_V_per_m2": -2.62, "asymmetry": 0.02}}}, "structure": {"cell": {"a": 19.919, "b": 4.571, "c": 9.117, "beta": 103.69}, "sites": [["La", "4i", 0.162, 0, 0.5873], ["La", "4i", 0.1689, 0, 0.0773], ["La", "4i", 0.4977, 0, 0.2605], ["Sn", "4i", 0.3353, 0, 0.1707], ["Te", "2a", 0, 0, 0], ["Te", "4i", 0.333, 0, 0.6658], ["Se", "2c", 0, 0, 0.5]], "relaxed_in": "r²SCAN+rVV10", "starting_structure": "a calculated one from the Alexandria database"}, "ground_state": {"method": "r²SCAN+rVV10", "program": "dft", "energy_above_hull_meV_per_atom": 19, "magnetic_order": "none"}, "notes_on_the_results": {"notes": ["At La2, a coarser mesh of k-points changes the gradient by 6%.", "At Sn, Te1, Te2 and Se, a coarser mesh of k-points may change the gradient by up to a quarter, or by 0.04 × 10²¹ V/m² where it is small.", "Where the asymmetry is near 1, Vzz's sign and axis say little."]}, "run_times": {"this_property": ["r²SCAN+rVV10 single point with electric field gradients, 2 runs (12 atoms): 22 s (240 k-points) and 43 s (525 k-points) on 16 vCPUs (AMD EPYC)."]}}